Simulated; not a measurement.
{"formula": "Y2FeAu", "space_group": "P4/mmm", "property": "optical response and colour of a metal", "method": {"name": "r²SCAN", "program": "dft", "known_error": "In our tests on 21 metals, its reflectance near 633 nm missed the measured one by 4 percentage points in the median, but by 19 to 28 in copper, TiN and AuAl₂, and in an earlier test by 38 in VN."}, "notes": ["The spectrum is that of independent particles, without local fields or spin–orbit coupling. The free electrons' damping isn't calculated, but taken as 0.1 eV. The transitions between bands are smeared by 0.1 eV, and their lifetimes, which would smooth peaks and dips, are left out.", "A reflectance is a flat surface's at normal incidence, and the colour is that of its mirror reflection in daylight. They and ε are means over polarisations. The film is free-standing and has that mean ε, and the sunlight is AM1.5G. The sphere is far smaller than the wavelength, and a value for a range is a mean over photon energy. The dip is the lowest clear local minimum from 390 to 750 nm, and its place is only rough.", "r²SCAN puts the filled d bands of Au too high, so any transitions from them begin too low, in a true metal by some tenths of an eV. These are the figures of the magnetic order that is given, and can change much with that order. The plasma energy and colour can be far off if the moments are false.", "The lowest plasmon is taken as the first energy at which ε₁ rises through zero with an ε₂ under 2, or under 5 if that zero is sharp. The strongest peak of energy loss can lie far higher. Over 8 eV ε₁ often grazes zero, so the plasmon can be many eV wide, and another zero could have counted. Its energy hasn't been tested against measurement.", "The remaining notes are on the crystal's structure and ground state.", "r²SCAN puts the magnetic metals Cr, Fe and Co too low in energy beside many of their compounds, so one that has been made can seem unstable, most of all where that element is among its competing phases.", "r²SCAN can give a metal moments that are too large, or that the real one lacks, and can choose the wrong order."], "structure": {"cell": {"a": 3.491, "c": 7.244}, "sites": [["Y", "2g", 0, 0, 0.2438], ["Fe", "1c", 0.5, 0.5, 0], ["Au", "1d", 0.5, 0.5, 0.5]], "relaxed_in": "r²SCAN", "starting_structure": "a guess, made by putting other elements into a known structure and scaling its cell"}, "values": {"unscreened_plasma_energy_of_free_electrons_eV": 3.41, "least_unscreened_plasma_energy_over_polarisations_eV": 2.31, "polarisation_of_plasmon_and_onset": "across c", "lowest_plasmon_eV": 12.11, "interband_onset_eV": null, "reflectance_percent": {"450 nm": 37, "550 nm": 43, "633 nm": 50, "650 nm": 53}, "permittivity_at_633_nm": {"ε1": -3.3, "ε2": 9.2}, "dip_in_reflectance": {"wavelength_nm": 450, "reflectance_percent": 37}, "interband_ε2": {"0.5 eV": 81, "0.75 eV": 46, "1 eV": 31, "1.25 eV": 29, "1.5 eV": 18, "2 eV": 9.0, "3 eV": 9.7, "5 eV": 7.9}, "plasmonic_quality_−ε1/ε2_at_633_nm": 0.36, "colour_CIELAB": {"L*": 72, "a*": 2, "b*": 7, "C*": 7}, "sunlight_absorbed_by_an_opaque_piece_percent": 42, "daylight_through_a_10_nm_film_percent": 42, "width_of_hyperbolic_range_eV": 0.0, "absorption_of_a_small_sphere_in_water_um2_per_um3": {"400 to 700 nm": 23, "700 to 1350 nm": 6.4}, "mean_interband_ε2_from_800_to_2500_nm": 38}, "ground_state": {"method": "r²SCAN", "program": "dft", "energy_above_hull_meV_per_atom": 195, "magnetic_order": "antiferromagnetic"}, "notes_on_the_results": {"notes": ["The free electrons' plasma energy is 3.41 eV (3.8 across c and 2.3 along c). The plasmon is given for light polarised across c, where the crystal conducts best. That polarisation's ε₁ first rises through zero at 2.40 eV, but with an ε₂ of 8.8 that is too damped to count as a plasmon. The lowest zero that is sharp, or has little loss, is the plasmon at 12.11 eV.", "For light polarised across c, the ε₂ of the transitions between bands is already over 1 at 0.3 eV, the lowest energy that is looked at, so no onset is given. A clear window, in which it stays under 1 just above the plasmon, is looked for only where the plasmon lies under 5 eV.", "Between 0.5 and 5 eV, a small sphere of it in water absorbs with its most prominent peak at 3.95 eV, where its cross-section for each volume is 48 μm² per μm³ and ε is −1.7 + 5.6i for the polarisation that absorbs most. By 5 eV that cross-section has risen further, to 60. The sphere's plasmon needs ε₁ near −3.5 and a small ε₂.", "From 3.50 eV to 4.06 eV, ε₁ is negative for one polarisation and positive for another, and that is the widest of several such stretches. But to count as hyperbolic it has to be larger in size than ε₂ in both, and no such range is 0.05 eV wide. Within that stretch it comes nearest at 3.96 eV, where ε is 1.3 + 8.4i across c and −1.6 + 5.5i along c."]}, "run_times": {"this_property": ["r²SCAN single point with independent-particle optics (8 atoms, 1,176 k-points, 588-point k-mesh for the optics, 141 bands, k·p interpolation between the k-points, spin-polarised): 84 s on 16 vCPUs (AMD EPYC)."]}}